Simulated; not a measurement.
{"formula": "CsKGeSe3", "space_group": "C2/m", "property": "refractive index and optical absorption", "method": {"name": "r²SCAN+rVV10 by independent particles, moved to HSE06's gap, without excitons, local fields, phonons or spin–orbit coupling", "program": "dft", "known_error": "In our tests on 54 crystals with direct gaps over 1.2 eV, it missed the refractive index measured below the gap by 3% on average, while Abbe numbers were about a quarter too high, and absorption near the edge was often only half the measured."}, "notes": ["The onsets share the error of HSE06's gap. In our tests on 150 semiconductors to which it gave 1 to 4 eV, HSE06 missed the measured gap by 0.3 eV on average, and was up to about 1 eV too narrow in ionic ones.", "Coordinates of k are in the reciprocal axes of the conventional cell.", "The remaining notes are on the crystal's structure and ground state.", "The gap in r²SCAN+rVV10 is typically 20 to 30% too narrow, by our tests."], "structure": {"cell": {"a": 13.976, "b": 7.156, "c": 10.158, "beta": 126.86}, "sites": [["Cs", "4i", 0.1975, 0, 0.824], ["K", "4i", 0.415, 0, 0.6351], ["Ge", "4i", 0.1256, 0, 0.1925], ["Se", "4g", 0, 0.2496, 0], ["Se", "4i", 0.1212, 0, 0.4144], ["Se", "4i", 0.3118, 0, 0.2502]], "relaxed_in": "r²SCAN+rVV10", "starting_structure": "a calculated one from the Open Quantum Materials Database"}, "values": {"refractive_index_at_long_wavelengths": 2.1, "electronic_permittivity": 4.4, "refractive_index_at_589_nm": 2.21, "refractive_index_at_589_nm_by_polarisation": {"along b": 2.13, "at 11° from a": 2.23, "at 48° from c": 2.27}, "birefringence_at_long_wavelengths": 0.127, "birefringence_at_589_nm": 0.147, "abbe_number": null, "onset_of_direct_absorption_at_1_per_μm_eV": 2.71, "onset_above_band_gap_eV": 0.3, "onset_of_direct_absorption_at_10_per_μm_eV": 3.39, "direct_absorption_at_589_nm_per_μm": 0, "efficiency_of_an_ideal_solar_cell_0.5_μm_thick_by_direct_absorption_percent": 6.8}, "ground_state": {"method": "r²SCAN+rVV10", "program": "dft", "energy_above_hull_meV_per_atom": 1, "magnetic_order": "none"}, "notes_on_the_results": {"notes": ["Every transition is moved up by 0.64 eV, which makes the least direct gap 2.53 eV, as in HSE06. The band gap in HSE06 is 2.41 eV, and without phonons nothing is absorbed between the two.", "The transition across r²SCAN+rVV10's least direct gap, at the zone-boundary point k = (1, 0, −0.5), is forbidden or nearly so: its Kane energy 2|p|²/m is under 0.01 eV. The first transition at that point whose mean Kane energy is 1 eV or more lies 1.03 eV higher.", "Some polarisation reaches 1 per μm at 2.67 eV, and at 3.05 eV all of them do, a spread of 0.38 eV. The first polarisation lies along b and the last at 4° from a, 90° apart. In between, the strongest absorption falls back to 1.7 per μm, at 2.96 eV.", "Up to 10 eV, the mean ε₂, smoothed by 0.1 eV, has peaks of 3.9 at 4.5 eV, 7.8 at 6.5 eV and 6.1 at 8.0 eV.", "The mean index rises by 0.1158 from 656 to 486 nm, for an Abbe number of 10.5, which doesn't count, since the crystal absorbs at or near those wavelengths.", "Sunlight (AM1.5G) offers 7.4 mA/cm² above the band gap of 2.41 eV, of which a film 500 nm thick on a mirror, with no reflection at its front, absorbs 3.5 by direct transitions. With only the radiative loss of a perfect absorber with that gap, a film's efficiency would be 6.8%."]}, "run_times": {"this_property": ["HSE06 single point with band energies (12 atoms, 30 k-points, bands at 4 k-points): 35 s on 16 vCPUs (Intel Xeon).", "r²SCAN+rVV10 single point with independent-particle optics (12 atoms, 45 k-points, 150 bands, k·p interpolation between the k-points): 1.9 min on 4 vCPUs (Intel Xeon).", "r²SCAN+rVV10 single point with independent-particle optics (12 atoms, 45 k-points, 1 k-point for the optics, 25 empty bands): 54 s on 4 vCPUs (Intel Xeon).", "Together these used 21 vCPU-minutes."]}}